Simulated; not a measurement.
{"material": "amorphous SiO₂/largely crystalline HfO₂ with an oxide layer of 75% Tb and 25% Y", "family": "dipole layers between amorphous silica and largely crystalline hafnia", "design": {"dopant": "Tb", "codopant": "Y", "share": 25}, "added_cations_1e14_per_cm2": {"Tb": 5.44, "Y": 1.81}, "method": "Learned potentials made this structure. NEP89 quenched the two films, and PET-MAD relaxed them, and then, with every mass set to 25 u, melted the middle of the stack at 5000 K, held it at 3200 K for 4.5 ps, cooled it to 1400 K in 9 ps and then to 100 K, and relaxed it. r²SCAN in our DFT code at 500 eV (PAW, Γ point, dipole correction) then relaxed it for up to 12 steps, towards 0.12 eV/Å. Atoms tagged 0 stayed where the potentials put them, and those tagged 2 moved as one body. The undoped stacks' and crystalline oxides' values were calculated beforehand in our DFT code, with the same PAW files. A threshold shift is the vacuum step of a blank, which is the same stack with a layer of HfO₂, less this stack's. The learned potential is poor for open 4f shells, so it melted Y in place of Tb, and only the DFT relaxation tells the two apart. There Tb is trivalent, with its 4f electrons held in the core, so their levels are left out of the gap.", "check_against_measurements": "This method missed its check: for six elements, differences between mean shifts were 0.32 V off, where 0.25 was allowed and predicting no change gives 0.44. That supports a large change's direction, and not its size. The other quantities are unchecked. No measured shift was compared for Tb. Measured with Y alone, in other stacks: −0.14 V for 0.1 nm of its oxide, and −0.22 V for 0.7 nm (Zheng et al., IEEE Transactions on Electron Devices, 2022).", "limits": "There is no silicon channel, gate metal or fixed charge, and the layer was put at the interface by hand. The potentials have no explicit long-range electrostatics. PET-MAD's energies favour large dipoles more than r²SCAN's do, so it probably exaggerates differences between layers. The slab's free faces can set its gap. The melt's height is fixed by an assumed volume for each oxide, which the added thickness mostly repeats.", "note": "This is one small glass. Its step scatters from glass to glass by 0.6 to 1.2 V, depending on the layer, so only the mean of many is a prediction. A state's shares are as our DFT code divides it among the atoms, and another division would give other shares.", "caution": "Some of these results are doubtful; see the notes after them.", "zero_of_the_shifts": "The blank only adds HfO₂ to HfO₂, which should shift nothing, yet its vacuum step lies 0.26 ± 0.05 V from that of the stack with no layer, for an unknown cause. So the zero of these shifts is unsure by about that much, and those from the blank were mostly more negative than the measured ones.", "threshold_shift_of_all_cells_V": {"mean": -0.45, "standard_error": 0.07, "cells": 126, "mean_from_the_stack_with_no_layer": -0.193}, "r2SCAN": {"vacuum_step_hafnia_less_silica_eV": -0.58, "slab_gap_eV": 4.17, "highest_filled_state_shares": {"Si": 0.0, "O": 0.95, "Hf": 0.02, "Tb": 0.02, "Y": 0.0}, "lowest_empty_state_shares": {"Si": 0.05, "O": 0.62, "Hf": 0.05, "Tb": 0.22, "Y": 0.07}, "threshold_shift_V": -0.271, "largest_force_left_eV_per_angstrom": 0.052, "dopants": {"Tb": {"effective_coordination_number": 4.81, "oxygen_bond_angstrom": 2.227, "share_of_its_oxygens_on_Si": 0.14, "share_of_its_oxygens_on_Hf": 0.73}, "Y": {"effective_coordination_number": 4.65, "oxygen_bond_angstrom": 2.246, "share_of_its_oxygens_on_Si": 0.22, "share_of_its_oxygens_on_Hf": 0.56}}, "Si_O_Si_bridges": 46, "oxygens_on_one_Si": 4, "O_O_bonds": 0}, "structure_from_the_learned_potentials": {"cell_angstrom": [10.5, 10.5, 29.0], "elements": "Si O Si O O O O O O Si O O O O Si Si O Si O Si O O O O Si O Si Si O O Si O O Si Si Si O O O Si O Si O O O Si Si Si Si O O O O O O O O O O O Si Si O O Si O O Si O O O O O O O Hf Hf O O Hf O O O Hf O O Hf O Hf O O Hf O Hf O O Hf Hf O O Hf O O Hf O O O O Hf Hf Hf O O O O O Hf O Hf O O O O O O O O Hf Hf O O O Hf Hf Hf O O O O O O Hf Hf O Tb Tb Tb Y Y O O O Tb O O O O O O Tb O O Tb O", "tags": "00010100001101010001111001111001111101100101001000011001000111011110001111212111112121212121211111221211212122221112212222211211122122121222122211111111111111111111", "positions_angstrom": [[9.522, 5.212, 6.29], [1.116, 10.161, 7.501], [8.882, 2.516, 6.283], [1.998, 9.709, 11.594], [2.77, 6.05, 5.458], [8.211, 3.129, 12.311], [8.828, 3.955, 5.506], [6.67, 3.954, 8.856], [2.35, 8.626, 5.576], [1.227, 9.735, 5.911], [0.288, 7.78, 12.279], [9.642, 5.348, 12.424], [7.623, 1.512, 6.016], [4.533, 8.308, 9.917], [9.323, 7.994, 6.23], [3.378, 4.419, 9.031], [2.025, 3.406, 5.195], [4.542, 7.228, 8.741], [2.175, 1.933, 7.246], [2.995, 0.296, 10.93], [8.383, 1.087, 10.598], [0.783, 1.796, 9.444], [2.549, 1.799, 11.4], [5.944, 7.46, 7.922], [6.15, 8.318, 6.542], [4.526, 10.43, 11.35], [9.507, 6.909, 11.854], [10.155, 7.994, 9.316], [2.865, 0.289, 9.307], [8.635, 5.38, 7.658], [1.447, 2.0, 5.789], [6.846, 9.54, 10.254], [6.152, 2.277, 10.826], [6.832, 7.712, 13.323], [9.399, 3.949, 11.573], [1.46, 2.73, 10.619], [1.71, 0.561, 5.068], [4.263, 3.102, 9.283], [5.681, 8.159, 12.234], [3.375, 7.465, 6.026], [9.518, 6.581, 5.448], [7.406, 1.768, 11.746], [7.717, 8.217, 6.122], [4.236, 5.759, 9.402], [3.365, 7.484, 7.651], [2.111, 4.739, 6.171], [1.642, 8.128, 11.402], [8.258, 4.146, 8.633], [6.875, 0.624, 7.182], [3.033, 4.495, 7.467], [9.944, 7.774, 7.736], [7.03, 0.9, 13.002], [0.305, 3.16, 11.673], [5.924, 9.937, 6.634], [8.842, 2.826, 7.881], [9.531, 9.401, 9.824], [4.935, 7.755, 5.571], [0.576, 4.932, 6.67], [10.242, 9.147, 5.542], [1.198, 7.924, 9.82], [8.19, 10.269, 9.669], [5.794, 2.669, 9.304], [5.98, 1.523, 8.175], [9.366, 6.883, 10.238], [5.439, 9.146, 10.951], [9.0, 4.248, 10.057], [8.226, 7.549, 12.55], [1.67, 0.915, 8.398], [10.326, 1.927, 5.911], [8.086, 10.448, 8.028], [2.088, 4.11, 9.993], [2.786, 7.178, 11.929], [1.347, 4.377, 16.681], [1.385, 8.929, 19.857], [1.418, 4.753, 23.928], [9.691, 8.696, 16.178], [8.423, 6.198, 22.397], [10.071, 1.257, 18.275], [9.873, 9.098, 18.122], [10.146, 7.839, 19.797], [10.383, 6.554, 18.17], [1.472, 1.222, 20.234], [6.666, 2.362, 21.922], [10.3, 2.5, 19.806], [1.412, 2.31, 23.865], [5.196, 10.074, 16.362], [3.167, 3.605, 23.504], [1.397, 6.427, 20.294], [6.668, 3.612, 23.508], [6.957, 4.147, 18.605], [4.921, 10.004, 23.924], [3.236, 2.531, 19.764], [10.165, 7.605, 21.907], [3.129, 7.849, 19.769], [8.386, 1.515, 20.202], [3.258, 9.1, 18.042], [8.361, 0.045, 18.471], [4.894, 10.401, 18.355], [6.671, 10.332, 22.111], [8.424, 10.01, 23.922], [6.564, 2.51, 19.786], [3.171, 5.076, 22.112], [3.309, 1.308, 18.123], [6.71, 7.934, 19.829], [10.168, 10.331, 22.1], [8.42, 6.519, 20.094], [3.166, 2.355, 21.916], [1.065, 9.573, 16.242], [4.921, 0.947, 22.402], [10.171, 8.859, 23.49], [1.419, 0.944, 22.389], [10.16, 2.359, 21.91], [4.942, 1.177, 20.209], [0.458, 7.167, 15.364], [6.709, 9.206, 18.21], [8.419, 2.317, 23.874], [4.921, 6.194, 22.401], [6.626, 1.268, 18.195], [3.173, 8.857, 23.494], [6.681, 7.61, 21.915], [3.175, 7.604, 21.912], [3.173, 10.328, 22.104], [4.915, 4.756, 23.932], [2.976, 6.525, 18.184], [3.382, 3.992, 18.236], [1.421, 7.562, 23.86], [4.94, 3.703, 20.116], [1.364, 5.114, 18.579], [8.499, 5.581, 17.952], [8.431, 7.566, 23.872], [6.67, 5.083, 22.118], [6.959, 8.793, 14.491], [8.419, 0.951, 22.396], [1.42, 6.19, 22.393], [5.076, 5.156, 18.655], [4.914, 2.312, 23.878], [9.804, 4.176, 18.838], [4.926, 7.563, 23.87], [8.42, 4.76, 23.929], [10.17, 5.077, 22.108], [6.506, 6.637, 18.237], [6.676, 8.86, 23.5], [10.167, 3.606, 23.5], [1.422, 10.004, 23.915], [3.952, 6.386, 13.476], [2.404, 7.857, 16.35], [0.362, 5.135, 15.0], [6.615, 0.61, 15.142], [3.541, 3.672, 16.054], [4.102, 7.645, 15.143], [2.686, 4.878, 14.402], [4.891, 8.976, 19.934], [6.078, 7.952, 16.353], [1.528, 3.669, 19.957], [6.303, 6.25, 13.877], [5.156, 5.127, 16.49], [8.309, 7.259, 16.566], [5.571, 2.66, 15.229], [8.427, 10.334, 16.306], [1.414, 10.472, 18.25], [4.87, 6.443, 20.245], [8.725, 4.641, 16.091], [6.758, 4.424, 15.203], [8.413, 9.154, 20.083]]}, "structure_after_r2SCAN": {"cell_angstrom": [10.5, 10.5, 29.0], "elements": "Si O Si O O O O O O Si O O O O Si Si O Si O Si O O O O Si O Si Si O O Si O O Si Si Si O O O Si O Si O O O Si Si Si Si O O O O O O O O O O O Si Si O O Si O O Si O O O O O O O Hf Hf O O Hf O O O Hf O O Hf O Hf O O Hf O Hf O O Hf Hf O O Hf O O Hf O O O O Hf Hf Hf O O O O O Hf O Hf O O O O O O O O Hf Hf O O O Hf Hf Hf O O O O O O Hf Hf O Tb Tb Tb Y Y O O O Tb O O O O O O Tb O O Tb O", "tags": "00010100001101010001111001111001111101100101001000011001000111011110001111212111112121212121211111221211212122221112212222211211122122121222122211111111111111111111", "positions_angstrom": [[9.522, 5.212, 6.29], [1.116, 10.161, 7.501], [8.882, 2.516, 6.283], [2.013, 9.703, 11.571], [2.77, 6.05, 5.458], [8.223, 3.119, 12.286], [8.828, 3.955, 5.506], [6.67, 3.954, 8.856], [2.35, 8.626, 5.576], [1.227, 9.735, 5.911], [0.304, 7.779, 12.212], [9.645, 5.349, 12.387], [7.623, 1.512, 6.016], [4.517, 8.356, 9.864], [9.323, 7.994, 6.23], [3.377, 4.423, 9.03], [2.025, 3.406, 5.195], [4.542, 7.228, 8.741], [2.175, 1.933, 7.246], [3.004, 0.3, 10.919], [8.394, 1.12, 10.542], [0.782, 1.795, 9.439], [2.547, 1.799, 11.399], [5.944, 7.46, 7.922], [6.15, 8.318, 6.542], [4.538, 10.453, 11.32], [9.518, 6.908, 11.81], [10.162, 8.004, 9.307], [2.877, 0.308, 9.294], [8.635, 5.38, 7.658], [1.447, 2.0, 5.789], [6.845, 9.565, 10.208], [6.151, 2.3, 10.813], [6.824, 7.72, 13.235], [9.405, 3.942, 11.556], [1.461, 2.728, 10.613], [1.71, 0.561, 5.068], [4.26, 3.107, 9.274], [5.691, 8.15, 12.134], [3.375, 7.465, 6.026], [9.518, 6.581, 5.448], [7.417, 1.775, 11.699], [7.717, 8.217, 6.122], [4.247, 5.759, 9.396], [3.365, 7.484, 7.651], [2.111, 4.739, 6.171], [1.663, 8.124, 11.344], [8.258, 4.146, 8.633], [6.875, 0.624, 7.182], [3.033, 4.495, 7.467], [9.944, 7.774, 7.736], [7.026, 0.865, 12.906], [0.308, 3.156, 11.664], [5.924, 9.937, 6.634], [8.842, 2.826, 7.881], [9.537, 9.405, 9.827], [4.935, 7.755, 5.571], [0.576, 4.932, 6.67], [10.242, 9.147, 5.542], [1.212, 7.951, 9.765], [8.203, 10.277, 9.658], [5.789, 2.674, 9.293], [5.98, 1.523, 8.175], [9.38, 6.871, 10.196], [5.44, 9.171, 10.903], [9.014, 4.248, 10.043], [8.235, 7.542, 12.487], [1.67, 0.915, 8.398], [10.326, 1.927, 5.911], [8.086, 10.448, 8.028], [2.085, 4.108, 9.984], [2.805, 7.148, 11.805], [1.217, 4.398, 16.556], [1.277, 9.103, 19.621], [1.304, 4.932, 23.7], [9.559, 8.787, 15.981], [8.309, 6.378, 22.17], [9.947, 1.43, 18.039], [9.768, 9.253, 17.91], [10.049, 8.01, 19.58], [10.293, 6.719, 17.963], [1.369, 1.383, 19.987], [6.552, 2.542, 21.694], [10.19, 2.651, 19.59], [1.297, 2.489, 23.637], [5.067, 10.166, 16.143], [3.053, 3.785, 23.276], [1.295, 6.604, 20.075], [6.554, 3.792, 23.281], [6.835, 4.286, 18.34], [4.807, 10.183, 23.697], [3.112, 2.683, 19.548], [10.051, 7.784, 21.679], [3.013, 8.011, 19.543], [8.267, 1.673, 19.971], [3.147, 9.244, 17.803], [8.257, 0.196, 18.252], [4.768, 10.55, 18.131], [6.557, 10.512, 21.883], [8.31, 10.19, 23.694], [6.45, 2.656, 19.544], [3.057, 5.256, 21.885], [3.204, 1.496, 17.844], [6.59, 8.104, 19.616], [10.053, 10.511, 21.873], [8.307, 6.681, 19.865], [3.052, 2.535, 21.689], [0.916, 9.681, 15.982], [4.807, 1.126, 22.174], [10.057, 9.038, 23.263], [1.305, 1.123, 22.162], [10.046, 2.538, 21.683], [4.826, 1.34, 19.961], [0.316, 7.223, 15.194], [6.587, 9.363, 18.006], [8.305, 2.496, 23.646], [4.807, 6.374, 22.173], [6.512, 1.421, 17.94], [3.058, 9.037, 23.267], [6.567, 7.79, 21.688], [3.06, 7.783, 21.684], [3.059, 10.508, 21.876], [4.801, 4.935, 23.705], [2.864, 6.672, 17.965], [3.242, 4.159, 18.082], [1.306, 7.742, 23.632], [4.841, 3.857, 19.902], [1.255, 5.258, 18.398], [8.401, 5.738, 17.807], [8.316, 7.746, 23.645], [6.556, 5.262, 21.891], [6.954, 8.827, 14.371], [8.305, 1.13, 22.168], [1.306, 6.369, 22.166], [4.94, 5.31, 18.463], [4.8, 2.492, 23.65], [9.695, 4.351, 18.686], [4.812, 7.742, 23.643], [8.306, 4.94, 23.701], [10.056, 5.256, 21.88], [6.365, 6.779, 18.053], [6.562, 9.04, 23.273], [10.052, 3.786, 23.272], [1.308, 10.183, 23.687], [3.936, 6.306, 13.383], [2.27, 7.952, 16.117], [0.216, 5.162, 14.87], [6.518, 0.723, 15.023], [3.389, 3.688, 15.929], [4.0, 7.722, 14.922], [2.562, 4.904, 14.288], [4.767, 9.152, 19.718], [5.93, 8.055, 16.184], [1.41, 3.828, 19.782], [6.28, 6.271, 13.787], [4.969, 5.236, 16.303], [8.181, 7.364, 16.425], [5.466, 2.735, 15.092], [8.332, 10.458, 16.121], [1.292, 10.625, 17.983], [4.736, 6.613, 20.031], [8.681, 4.754, 15.968], [6.663, 4.498, 15.185], [8.303, 9.314, 19.87]]}, "notes_on_the_results": {"known_limit": "Where our DFT code holds a lanthanide's 4f shell in the core, it uses pslibrary's PAW files with an added f projector. That projector was set by agreement with VASP, so a repeat in VASP isn't wholly independent. "}, "run_times": ["melt and quench of 2 cells with the learned potential PET-MAD, 64 runs (164 atoms): 2,499 to 4,549 s each on 4 vCPUs (AMD EPYC, Intel Xeon).", "r²SCAN relaxation in our DFT code, 127 runs (164 atoms): 147 to 1,082 s each on 16 vCPUs (AMD EPYC, Intel Xeon).", "HSE06 single point in our DFT code, 4 runs (164 atoms): 562 to 1,181 s each on 16 vCPUs (AMD EPYC, Intel Xeon)."]}